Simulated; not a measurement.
{"formula": "Ni3Pa2O8", "space_group": "C2/m", "property": "magnetic ground state among collinear orders", "method": {"name": "r²SCAN+U (U = 2.4 eV on Ni)", "program": "dft", "known_error": "On oxides and halides with a U in our tests, it told rightly whether a magnet has a net moment or is an antiferromagnet in 158 of 184, missed measured ordered moments by 0.3 μB on average, and gave an order to 10 of 11 that really have none."}, "notes": ["The moments are spins alone, and a site's is that within a sphere whose radius is about 0.4 of its atom's shortest bond.", "A label such as Ni1 counts that element's sites, in the structure's order.", "The values with spin–orbit coupling rest on a further run, with no atom moved and the spins started along c. All the others leave it out.", "Few compounds of Pa have been made, so a missing competing phase is likelier than usual.", "In our tests on oxides of divalent Mn or Ni, the gap in r²SCAN with a U was mostly too narrow, by up to 1.8 eV.", "With spin–orbit coupling a gap in r²SCAN+U is usually too narrow, so it needn't be nearer the real one than the gap without."], "caution": "Some of these results are doubtful; see the notes after them.", "values": {"magnetic_order": "antiferromagnetic", "kind_of_order_is_decided_in_this_method": true, "net_moment_μB_per_formula_unit": 0.0, "site_moments_μB": {"Ni1": [1.63, -1.63], "Ni2": [1.7, -1.7], "O1": [0.12, -0.12], "O3": [0.07, -0.07]}, "with_spin_orbit": {"sizes_of_spin_moments_μB": {"Ni": 1.67}}, "without_it_on_the_same_k_points": {"sizes_of_spin_moments_μB": {"Ni": 1.68}}, "list_of_orders": [{"order": "the ground state's order (spins opposed in none of the Ni1–Ni2 pairs at 2.91 Å, all of the Ni2–Ni2 pairs at 3.78 Å and half at 4.68 Å)", "energy_meV_per_magnetic_atom": -1.6}, {"order": "spins opposed in none of the Ni1–Ni2 pairs at 2.91 Å, none of the Ni2–Ni2 pairs at 3.78 Å and all at 4.68 Å", "energy_meV_per_magnetic_atom": -0.3}, {"order": "parallel spins", "energy_meV_per_magnetic_atom": 0}, {"order": "spins opposed in all of the Ni1–Ni2 pairs at 2.91 Å, all of the Ni2–Ni2 pairs at 3.78 Å and half at 4.68 Å", "energy_meV_per_magnetic_atom": 2.6}]}, "structure": {"cell": {"a": 9.327, "b": 6.841, "c": 4.956, "beta": 91.13}, "sites": [["Ni", "2a", 0, 0, 0], ["Ni", "4h", 0, 0.2239, 0.5], ["Pa", "4i", 0.3066, 0, 0.0668], ["O", "4i", 0.1198, 0, 0.3304], ["O", "4i", 0.4416, 0, 0.7331], ["O", "8j", 0.1407, 0.2002, 0.8296]], "relaxed_in": "r²SCAN+U (U = 2.4 eV on Ni)", "starting_structure": "a calculated one from the Alexandria database"}, "ground_state": {"method": "r²SCAN+U", "program": "dft", "energy_above_hull_meV_per_atom": 128}, "notes_on_the_results": {"notes": ["By their coarse meshes of k-points, the list's energies can be several meV off.", "Spins are parallel out to 3.06 Å, and opposed in all of the Ni2–Ni2 pairs at 3.78 Å and in half at 4.68 Å. The spins form (110) layers 1.2 to 3.0 Å apart, three up and three down.", "This is the lowest state found from 14 collinear starts. The list's distances and energies, per Ni, are from rougher runs with fewer k-points, on the structure relaxed from parallel spins. With the full k-points, and relaxed only where that promised a gain, this state lies 1.6 meV per Ni below parallel spins. Relaxing this order promised next to no gain, so its structure is the one to which the parallel start relaxed. The list leaves out further states, from +1.6 up."]}}